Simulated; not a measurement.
{"formula": "CaCuScS3", "space_group": "Pnma", "property": "relaxed structure and formation energy", "method": {"name": "r²SCAN", "program": "dft", "known_error": "On compounds other than oxides and halides in our tests, it missed measured formation enthalpies by 0.06 eV per atom and volumes by 1.6% on average. Its competing phases and elements may have used any of our builds. Put on one zero, their energies agreed within 0.13 meV per atom in nine of ten, but about one magnetic run in fifty ended in another state."}, "notes": ["A learned potential took the relaxation's first steps, and DFT finished it. No distortion of lower symmetry was looked for, except any that an order of spins or orbitals brings, so the crystal may be unstable against one.", "The hull is built from a list of measured and predicted phases of these elements, in the same method. Most of those were relaxed by a learned potential and then loosely by DFT, which in a few left the potential's cell as it was.", "In our tests the cohesive energies of 22 transition metals missed by 0.4 eV per atom on average, and a compound carries its elements' errors in proportion.", "A label such as S1 counts that element's sites, in the structure's order.", "Our list of phases has no other structure of this formula, so none was compared.", "r²SCAN puts Cu's and Ag's filled d levels too high, so such a compound's gap is typically 0.6 to 1.1 eV too narrow, and can close."], "structure": {"cell": {"a": 9.774, "b": 3.739, "c": 12.474}, "sites": [["Ca", "4c", 0.2269, 0.25, 0.0025], ["Cu", "4c", 0.2658, 0.25, 0.7259], ["Sc", "4c", 0.4811, 0.25, 0.2446], ["S", "4c", 0.0845, 0.25, 0.6117], ["S", "4c", 0.2346, 0.25, 0.3338], ["S", "4c", 0.4538, 0.25, 0.6171]], "relaxed_in": "r²SCAN", "before_relaxation": {"source": "a calculated one from the Open Quantum Materials Database", "space_group": "Pnma", "cell": {"a": 9.768, "b": 3.739, "c": 12.449}, "sites": [["Ca", "4c", 0.2258, 0.25, 0.0036], ["Cu", "4c", 0.2659, 0.25, 0.7255], ["Sc", "4c", 0.48, 0.25, 0.2442], ["S", "4c", 0.084, 0.25, 0.61], ["S", "4c", 0.2337, 0.25, 0.335], ["S", "4c", 0.4554, 0.25, 0.6162]]}}, "values": {"formation_energy_eV_per_atom": -1.815, "energy_above_hull_meV_per_atom": 0, "cohesive_energy_eV_per_atom": 4.96, "band_gap_eV": 1.14, "gap_is_direct": true, "least_direct_gap_eV": 1.14, "density_g_per_cm3": 3.57, "volume_Å3_per_atom": 18.99, "magnetic_order": "none", "dimensions_of_bonding": 3, "is_polar": false, "nearest_neighbours_Å": {"Cu–S": 2.27, "Sc–S": 2.58, "Ca–S": 2.84}, "neighbours": {"Ca": "7 S at 2.84 to 3.06 Å", "Cu": "4 S (1 at 2.27, 1 at 2.28 and 2 at 2.30 Å) and 4 Sc (2 at 3.06 and 2 at 3.12 Å) [CuS₄ tetrahedron, angles 105 to 111°]", "Sc": "6 S at 2.58 to 2.66 Å and 4 Cu (2 at 3.06 and 2 at 3.12 Å) [ScS₆ octahedron, angles 87 to 93°]", "S1": "1 Cu at 2.27 Å, 2 Sc at 2.58 Å and 2 Ca at 2.96 Å", "S2": "2 Cu at 2.30 Å (108° apart), 2 Sc at 2.65 and 2.66 Å and 2 Ca at 2.84 Å", "S3": "1 Cu at 2.28 Å, 2 Sc at 2.62 Å and 3 Ca (2 at 2.94 and 1 at 3.06 Å)"}, "shortest_distances_of_other_pairs_Å": {"Ca–Cu": 3.36, "Ca–Ca": 3.74, "Cu–Cu": 3.74, "Sc–Sc": 3.74, "Ca–Sc": 3.91}, "lowest_mixture_of_other_formulas": [{"formula": "CuScS2", "space_group": "P3m1", "share_of_atoms": 0.667, "formation_energy_eV_per_atom": -1.493, "structure_is_from": "the Materials Project"}, {"formula": "CaS", "space_group": "Fm-3m", "share_of_atoms": 0.333, "formation_energy_eV_per_atom": -2.461, "structure_is_from": "the Materials Project"}], "energy_above_that_mixture_meV_per_atom": 0}, "notes_on_the_results": {"notes": ["Through its 7 S, Ca shares faces with 2 Ca, edges with 2 Ca, 3 Cu and 4 Sc, and corners with 3 Cu and 6 Sc. Through its 4 S, Cu shares edges with 3 Ca and 4 Sc, and corners with 3 Ca and 2 Cu (Cu–S–Cu 108°). Through its 6 S, Sc shares edges with 4 Ca, 4 Cu and 2 Sc, and corners with 6 Ca and 2 Sc (Sc–S–Sc 134°).", "The formation energy is relative to fcc Ca, fcc Cu, hcp Sc (ferromagnetic in r²SCAN, unlike the real metal; the moments lower that metal by about 40 meV per Sc atom) and orthorhombic S₈.", "The relaxed crystal is itself among the listed phases, one from OQMD.", "No moments survive from a start with parallel spins.", "The band gap is direct, at Γ."]}, "run_times": {"relaxation_and_ground_state": ["The learned potential PET-MAD, first guess at the structure, which DFT may not use (24 atoms): 9 s on 4 vCPUs (AMD EPYC).", "r²SCAN single point (24 atoms, 20 k-points, spin-polarised): 32 s on 4 vCPUs (AMD EPYC).", "r²SCAN single point (24 atoms, 84 k-points): 10 s on 16 vCPUs (AMD EPYC).", "r²SCAN relaxation (24 atoms, 20 k-points, 5 steps): 18 s on 16 vCPUs (AMD EPYC).", "r²SCAN single point with band energies (24 atoms, 20 k-points, bands at 66 k-points): 20 s on 16 vCPUs (AMD EPYC).", "r²SCAN single point with band energies (24 atoms, 20 k-points, bands at 4 k-points): 19 s on 4 vCPUs (AMD EPYC).", "Together these used 17 vCPU-minutes."]}}